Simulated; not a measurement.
{"formula": "Ca5Ga6", "space_group": "Cmmm", "property": "Bader charges", "method": {"name": "r²SCAN, with Bader's analysis of the density", "program": "our DFT code", "known_error": "In our tests on over 100 crystals, our DFT code's and VASP's mean charges of an element differed by 0.01 e in the median, and by about 0.3 e at most, in perchlorates, where our DFT code's match a calculation with all the electrons."}, "notes": ["Sites are numbered by element in the order of the structure's list, and are given only where an element's atoms differ by 0.05 e or more.", "A Bader charge is not an oxidation state: in a salt it's usually smaller, and in an alloy it also counts how the atoms share the space.", "Our own script averages the atoms' charges, and gives any maximum of the density on a bond between two like atoms of a non-metal or metalloid to those atoms.", "Electrons between the atoms, as in an electride, count as an atom's unless the density has a maximum there."], "values": {"mean_charges_e": {"Ca": 1.36, "Ga": -1.13}, "charges_of_unlike_sites_e": {"Ca1": 1.41, "Ca2": 1.35, "Ca3": 1.35, "Ga1": -1.35, "Ga2": -1.27, "Ga3": -0.78}, "mean_basin_volumes_Å3": {"Ca": 16.0, "Ga": 33.1}}, "structure": {"cell": {"a": 4.273, "b": 29.808, "c": 4.373}, "sites": [["Ca", "2a", 0, 0, 0], ["Ca", "4i", 0, 0.3843, 0], ["Ca", "4j", 0, 0.1965, 0.5], ["Ga", "4i", 0, 0.2741, 0], ["Ga", "4j", 0, 0.0859, 0.5], ["Ga", "4j", 0, 0.4588, 0.5]], "relaxed_in": "r²SCAN", "starting_structure": "a calculated one from the Alexandria database"}, "ground_state": {"method": "r²SCAN", "program": "our DFT code", "energy_above_hull_meV_per_atom": 8, "magnetic_order": "none"}, "run_times": {"this_property": ["Our DFT code, r²SCAN single point with Bader charges (11 atoms, 324 k-points): 31 s on 16 vCPUs (AMD EPYC)."]}}